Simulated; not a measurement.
{"material": "amorphous SiO₂/largely crystalline HfO₂ with an oxide layer of 75% Ga and 25% Eu", "family": "dipole layers between amorphous silica and largely crystalline hafnia", "design": {"dopant": "Eu", "codopant": "Ga", "share": 75}, "added_cations_1e14_per_cm2": {"Eu": 1.81, "Ga": 5.44}, "method": "Learned potentials made this structure. NEP89 quenched the two films, and PET-MAD relaxed them, and then, with every mass set to 25 u, melted the middle of the stack at 5000 K, held it at 3200 K for 4.5 ps, cooled it to 1400 K in 9 ps and then to 100 K, and relaxed it. r²SCAN in VASP at 420 eV (PAW, Γ point, dipole correction) then relaxed it for up to 12 steps, towards 0.12 eV/Å. Atoms tagged 0 stayed where the potentials put them, and those tagged 2 moved as one body. A threshold shift is the vacuum step of a blank, which is the same stack with a layer of HfO₂, less this stack's. The learned potential is poor for open 4f shells, so it melted Y in place of Eu, and only the DFT relaxation tells the two apart. There Eu is trivalent, with its 4f electrons held in the core, so their levels are left out of the gap. Our DFT code has no PAW file of Eu, Gd or Yb with 4f in the core, so VASP calculated these cells. The undoped ones are our DFT code's.", "check_against_measurements": "This method missed its check: for six elements, differences between mean shifts were 0.32 V off, where 0.25 was allowed and predicting no change gives 0.44. That supports a large change's direction, and not its size. The other quantities are unchecked. No measured shift was compared for Eu. No measured shift was compared for Ga.", "limits": "There is no silicon channel, gate metal or fixed charge, and the layer was put at the interface by hand. The potentials have no explicit long-range electrostatics. PET-MAD's energies favour large dipoles more than r²SCAN's do, so it probably exaggerates differences between layers. The slab's free faces can set its gap. The melt's height is fixed by an assumed volume for each oxide, which the added thickness mostly repeats.", "note": "This is one small glass. Its step scatters from glass to glass by 0.6 to 1.2 V, depending on the layer, so only the mean of many is a prediction. A state's shares are of its weight inside VASP's PAW spheres, and another division would give other shares.", "zero_of_the_shifts": "The blank only adds HfO₂ to HfO₂, which should shift nothing, yet its vacuum step lies 0.26 ± 0.05 V from that of the stack with no layer, for an unknown cause. So the zero of these shifts is unsure by about that much, and those from the blank were mostly more negative than the measured ones. This layer's mean shift is negative from the blank and positive from the stack with no layer, so the calculation doesn't show which way it moves a threshold.", "threshold_shift_of_all_cells_V": {"mean": -0.096, "standard_error": 0.076, "cells": 128, "mean_from_the_stack_with_no_layer": 0.169}, "r2SCAN": {"vacuum_step_hafnia_less_silica_eV": 0.437, "slab_gap_eV": 3.52, "highest_filled_state_shares": {"Si": 0.0, "O": 0.94, "Hf": 0.06, "Ga": 0.01, "Eu": 0.0}, "lowest_empty_state_shares": {"Si": 0.14, "O": 0.47, "Hf": 0.07, "Ga": 0.24, "Eu": 0.09}, "threshold_shift_V": -1.98, "largest_force_left_eV_per_angstrom": 0.175, "dopants": {"Eu": {"effective_coordination_number": 4.59, "oxygen_bond_angstrom": 2.275, "share_of_its_oxygens_on_Si": 0.12, "share_of_its_oxygens_on_Hf": 0.38}, "Ga": {"effective_coordination_number": 4.07, "oxygen_bond_angstrom": 1.88, "share_of_its_oxygens_on_Si": 0.35, "share_of_its_oxygens_on_Hf": 0.45}}, "Si_O_Si_bridges": 43, "oxygens_on_one_Si": 10, "O_O_bonds": 0}, "structure_from_the_learned_potentials": {"cell_angstrom": [10.5, 10.5, 29.0], "elements": "Si O Si Si Si O O O O Si O O Si O O O O O Si O O Si O O Si Si O Si O Si O O O O Si O O Si O Si O O O Si Si O Si Si Si O Si O O O Si O O O O O O O O Si O O O O O Si O O Hf O Hf O O O O O O Hf O O O Hf Hf O Hf O O Hf Hf Hf O O Hf O Hf O O Hf Hf Hf O Hf O O O Hf O O Hf Hf Hf O O O O O O Hf O O Hf O O O O O O O O O O Hf O O Hf Hf O O O O O O O O Ga Eu Ga O O O Ga Eu O O Ga Ga Ga O O O", "tags": "00001001110001000001110011011001110110111000011011000011100110111100100022121212221221212222211121112112212222112212212112211122222111111211111111111111111111111111", "positions_angstrom": [[8.664, 9.329, 6.378], [10.185, 8.838, 6.317], [7.684, 6.596, 6.231], [7.259, 2.282, 8.657], [6.933, 7.878, 11.707], [2.057, 10.131, 6.299], [5.978, 1.662, 7.863], [2.665, 6.132, 11.723], [5.422, 7.162, 11.731], [2.836, 2.393, 9.176], [9.453, 3.037, 5.384], [3.985, 9.291, 7.774], [4.941, 5.082, 6.404], [9.734, 9.779, 9.987], [10.035, 4.465, 7.633], [1.264, 8.725, 8.362], [8.048, 9.364, 7.898], [1.68, 3.224, 8.43], [7.469, 8.053, 8.697], [5.076, 6.951, 17.934], [3.662, 7.293, 9.692], [3.036, 9.532, 16.829], [6.226, 5.941, 5.888], [8.746, 0.332, 5.767], [5.253, 4.303, 9.268], [4.117, 6.477, 11.012], [8.416, 2.32, 7.541], [9.186, 0.712, 10.562], [4.256, 3.081, 9.208], [5.539, 1.998, 6.317], [4.389, 0.881, 6.047], [0.013, 6.112, 12.513], [0.746, 7.709, 10.664], [7.892, 1.327, 9.821], [3.386, 0.126, 7.088], [2.54, 2.142, 10.756], [0.714, 5.103, 10.11], [2.026, 5.938, 6.251], [6.587, 9.419, 12.033], [5.133, 10.198, 11.746], [6.77, 3.714, 9.276], [6.88, 1.986, 5.394], [7.811, 8.13, 5.63], [4.512, 8.522, 9.075], [0.859, 4.606, 8.547], [10.495, 1.67, 10.518], [1.383, 1.114, 11.228], [1.22, 8.806, 6.741], [1.039, 6.243, 11.254], [4.82, 5.008, 10.688], [9.922, 4.499, 6.004], [8.8, 5.603, 5.609], [1.813, 5.718, 7.852], [5.887, 7.891, 8.556], [9.339, 6.694, 13.514], [0.616, 5.52, 16.218], [10.054, 0.384, 15.197], [4.932, 5.23, 8.008], [3.539, 5.602, 5.786], [1.712, 10.158, 10.574], [4.004, 2.298, 14.196], [0.9, 5.006, 5.488], [4.672, 9.612, 10.284], [0.731, 9.089, 9.855], [7.724, 7.85, 10.272], [8.023, 7.23, 12.701], [4.967, 3.49, 6.093], [1.839, 7.519, 5.998], [9.845, 7.651, 14.709], [8.409, 1.913, 5.97], [7.998, 6.759, 7.845], [3.024, 1.074, 8.332], [6.293, 5.167, 22.09], [7.405, 3.417, 21.8], [8.183, 0.702, 19.036], [10.126, 10.414, 21.602], [5.806, 4.801, 14.354], [7.735, 1.668, 23.614], [0.292, 2.912, 17.088], [4.926, 1.664, 23.566], [10.125, 3.41, 21.598], [3.629, 10.414, 23.189], [1.194, 1.076, 12.802], [2.156, 10.413, 21.797], [7.406, 10.419, 21.8], [4.07, 3.34, 19.448], [1.041, 1.664, 22.079], [3.475, 9.362, 18.479], [1.043, 8.664, 22.082], [2.484, 8.665, 23.612], [2.484, 1.667, 23.605], [8.881, 3.414, 23.187], [1.043, 5.163, 22.08], [0.201, 3.488, 19.226], [7.1, 3.166, 12.775], [2.233, 3.561, 18.488], [6.294, 8.668, 22.088], [7.306, 6.008, 17.183], [0.0, 6.984, 19.4], [8.398, 0.668, 17.064], [4.877, 10.417, 21.606], [5.024, 10.446, 19.503], [9.235, 6.429, 16.393], [8.88, 10.416, 23.189], [7.737, 5.165, 23.616], [9.827, 9.583, 16.715], [10.178, 1.665, 23.558], [4.927, 5.166, 23.564], [2.155, 6.914, 21.798], [6.29, 1.667, 22.089], [6.318, 1.507, 19.924], [8.587, 7.648, 19.353], [3.629, 6.913, 23.19], [3.627, 3.414, 23.189], [1.553, 10.471, 19.204], [10.124, 6.913, 21.598], [4.927, 8.664, 23.562], [1.084, 8.689, 20.014], [2.484, 5.164, 23.61], [9.323, 2.695, 14.212], [3.467, 1.272, 19.459], [8.883, 6.914, 23.19], [7.737, 8.67, 23.615], [0.833, 1.7, 19.957], [7.481, 4.357, 18.469], [0.764, 5.198, 20.062], [4.876, 6.915, 21.605], [10.179, 5.162, 23.555], [4.876, 3.414, 21.606], [2.156, 3.416, 21.793], [10.179, 8.66, 23.558], [9.471, 5.196, 18.325], [8.71, 2.674, 18.88], [1.536, 10.207, 17.171], [2.148, 6.825, 18.591], [6.963, 7.88, 18.312], [9.979, 10.276, 18.681], [7.405, 6.918, 21.805], [9.182, 2.234, 16.135], [3.929, 7.034, 19.535], [3.822, 5.176, 19.964], [6.73, 5.18, 19.985], [3.091, 5.177, 16.257], [8.744, 5.49, 14.487], [5.618, 8.505, 19.986], [4.175, 10.023, 13.01], [8.788, 0.649, 12.186], [7.731, 3.593, 16.224], [1.719, 4.088, 16.763], [5.211, 5.231, 16.374], [7.108, 1.312, 12.853], [5.612, 1.272, 11.67], [6.53, 0.778, 14.455], [5.443, 3.718, 18.024], [7.55, 4.054, 14.334], [4.902, 3.43, 12.802], [4.096, 10.482, 16.134], [0.078, 7.722, 17.376], [1.945, 6.756, 16.754], [10.078, 1.157, 13.543], [4.663, 0.619, 14.494], [8.206, 8.345, 16.707], [2.809, 8.158, 16.033], [6.703, 9.974, 18.392]]}, "structure_after_r2SCAN": {"cell_angstrom": [10.5, 10.5, 29.0], "elements": "Si O Si Si Si O O O O Si O O Si O O O O O Si O O Si O O Si Si O Si O Si O O O O Si O O Si O Si O O O Si Si O Si Si Si O Si O O O Si O O O O O O O O Si O O O O O Si O O Hf O Hf O O O O O O Hf O O O Hf Hf O Hf O O Hf Hf Hf O O Hf O Hf O O Hf Hf Hf O Hf O O O Hf O O Hf Hf Hf O O O O O O Hf O O Hf O O O O O O O O O O Hf O O Hf Hf O O O O O O O O Ga Eu Ga O O O Ga Eu O O Ga Ga Ga O O O", "tags": "00001001110001000001110011011001110110111000011011000011100110111100100022121212221221212222211121112112212222112212212112211122222111111211111111111111111111111111", "positions_angstrom": [[8.664, 9.329, 6.378], [10.185, 8.838, 6.317], [7.684, 6.596, 6.231], [7.259, 2.282, 8.657], [6.917, 7.83, 11.712], [2.057, 10.131, 6.299], [5.978, 1.662, 7.863], [2.636, 6.104, 11.689], [5.395, 7.153, 11.703], [2.839, 2.393, 9.173], [9.453, 3.037, 5.384], [3.985, 9.291, 7.774], [4.941, 5.082, 6.404], [9.75, 9.757, 9.865], [10.035, 4.465, 7.633], [1.264, 8.725, 8.362], [8.048, 9.364, 7.898], [1.68, 3.224, 8.43], [7.469, 8.053, 8.697], [4.79, 6.209, 17.665], [3.658, 7.278, 9.67], [2.835, 8.979, 16.564], [6.226, 5.941, 5.888], [8.746, 0.332, 5.767], [5.256, 4.302, 9.265], [4.093, 6.459, 11.003], [8.416, 2.32, 7.541], [9.188, 0.656, 10.492], [4.264, 3.07, 9.218], [5.539, 1.998, 6.317], [4.389, 0.881, 6.047], [-0.016, 6.037, 12.481], [0.721, 7.678, 10.653], [7.888, 1.304, 9.792], [3.386, 0.126, 7.088], [2.542, 2.124, 10.755], [0.69, 5.082, 10.097], [2.026, 5.938, 6.251], [6.543, 9.358, 12.07], [5.079, 10.107, 11.778], [6.774, 3.718, 9.257], [6.88, 1.986, 5.394], [7.811, 8.13, 5.63], [4.512, 8.522, 9.075], [0.859, 4.606, 8.547], [10.492, 1.634, 10.488], [1.372, 1.095, 11.224], [1.22, 8.806, 6.741], [1.015, 6.213, 11.249], [4.806, 5.008, 10.658], [9.922, 4.499, 6.004], [8.8, 5.603, 5.609], [1.813, 5.718, 7.852], [5.887, 7.891, 8.556], [9.284, 6.556, 13.484], [0.337, 4.989, 15.943], [9.802, -0.051, 14.983], [4.932, 5.23, 8.008], [3.539, 5.602, 5.786], [1.696, 10.127, 10.596], [4.264, 2.231, 14.491], [0.9, 5.006, 5.488], [4.637, 9.576, 10.297], [0.733, 9.058, 9.85], [7.713, 7.864, 10.272], [8.0, 7.151, 12.667], [4.967, 3.49, 6.093], [1.839, 7.519, 5.998], [9.801, 7.494, 14.669], [8.409, 1.913, 5.97], [7.998, 6.759, 7.845], [3.024, 1.074, 8.332], [6.048, 4.462, 21.784], [7.16, 2.712, 21.494], [7.93, -0.006, 18.721], [9.881, 9.71, 21.296], [5.749, 4.637, 14.021], [7.491, 0.963, 23.308], [-0.046, 2.329, 16.747], [4.682, 0.96, 23.26], [9.88, 2.705, 21.292], [3.384, 9.709, 22.883], [1.208, 1.102, 12.801], [1.912, 9.709, 21.491], [7.162, 9.714, 21.495], [3.787, 2.639, 19.183], [0.796, 0.959, 21.773], [3.217, 8.712, 18.206], [0.798, 7.959, 21.776], [2.24, 7.96, 23.306], [2.239, 0.962, 23.299], [8.636, 2.71, 22.881], [0.798, 4.458, 21.774], [-0.023, 2.789, 18.882], [7.049, 2.978, 12.535], [1.969, 2.865, 18.124], [6.049, 7.964, 21.782], [7.036, 5.367, 16.997], [-0.216, 6.294, 19.153], [8.091, -0.05, 16.762], [4.632, 9.712, 21.3], [4.774, 9.764, 19.223], [8.98, 5.834, 16.344], [8.635, 9.712, 22.883], [7.493, 4.461, 23.31], [9.557, 8.929, 16.349], [9.934, 0.96, 23.253], [4.682, 4.461, 23.259], [1.91, 6.209, 21.492], [6.046, 0.963, 21.784], [6.105, 0.788, 19.644], [8.344, 6.909, 19.028], [3.385, 6.209, 22.884], [3.382, 2.709, 22.883], [1.257, 9.782, 18.91], [9.879, 6.208, 21.292], [4.682, 7.959, 23.256], [0.839, 7.998, 19.725], [2.239, 4.459, 23.305], [9.074, 2.328, 14.084], [3.23, 0.605, 19.205], [8.638, 6.21, 22.884], [7.492, 7.966, 23.31], [0.581, 1.026, 19.647], [7.205, 3.715, 18.219], [0.518, 4.477, 19.757], [4.631, 6.21, 21.3], [9.934, 4.458, 23.249], [4.631, 2.71, 21.301], [1.911, 2.711, 21.488], [9.934, 7.955, 23.252], [9.225, 4.537, 18.047], [8.438, 1.984, 18.433], [1.317, 9.614, 16.873], [1.906, 6.143, 18.285], [6.669, 7.171, 18.076], [9.729, 9.611, 18.365], [7.16, 6.213, 21.5], [8.738, 1.634, 15.951], [3.663, 6.313, 19.251], [3.512, 4.464, 19.688], [6.445, 4.542, 19.711], [2.782, 4.599, 15.885], [8.641, 5.281, 14.315], [5.343, 7.808, 19.694], [4.117, 9.978, 13.039], [8.795, 0.441, 12.073], [7.41, 3.141, 15.938], [1.404, 3.511, 16.438], [4.93, 4.388, 16.044], [7.151, 1.148, 12.802], [5.56, 1.16, 11.658], [6.61, 0.59, 14.435], [5.225, 2.968, 17.831], [7.484, 3.822, 14.117], [4.782, 3.176, 12.65], [3.944, 10.008, 16.016], [-0.164, 7.137, 17.195], [1.736, 6.193, 16.436], [10.065, 0.902, 13.485], [4.714, 0.42, 14.606], [7.935, 7.687, 16.476], [2.63, 7.619, 15.732], [6.456, 9.261, 18.143]]}, "run_times": ["melt and quench of 2 cells with the learned potential PET-MAD, 64 runs (164 atoms): 3,142 to 5,667 s each on 4 vCPUs (AMD EPYC).", "r²SCAN relaxation in VASP, 128 runs (164 atoms): 1,102 to 7,473 s each on 16 vCPUs (AMD EPYC, Intel Xeon).", "HSE06 single point in VASP, 4 runs (164 atoms): 1,458 to 1,995 s each on 16 vCPUs (AMD EPYC, Intel Xeon)."]}